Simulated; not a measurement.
{"formula": "Rb2GaPuCl6", "space_group": "P2_1/c", "property": "magnetic ground state among collinear orders", "method": {"name": "r²SCAN+U (U = 1 eV on Pu)", "program": "dft", "known_error": "Our tests don't give its error for the magnetic order of a compound of Np or Pu, and it can choose the wrong order, or give one to a crystal that really has none."}, "notes": ["The moments are spins alone, and a site's is that within a sphere whose radius is about 0.4 of its atom's shortest bond.", "The values with spin–orbit coupling rest on a further run, with no atom moved and the spins started along c. All the others leave it out. A small change in an actinide's spin doesn't show that the coupling matters little.", "The moments on plutonium are the spins alone, without the orbital moment, which opposes the spin and is usually as large or larger. The real moments on plutonium, and their order, may be quite different, or they may vanish. With five 5f electrons plutonium's real moment is about 1 μB at most, and with six it is zero, so a larger spin here doesn't mean a larger real moment.", "This is the lowest state found from six collinear starts.", "With spin–orbit coupling a gap in r²SCAN+U is usually too narrow, so it needn't be nearer the real one than the gap without."], "caution": "Some of these results are doubtful; see the notes after them.", "values": {"magnetic_order": "ferromagnetic", "kind_of_order_is_decided_in_this_method": false, "net_moment_μB_per_formula_unit": 5.0, "magnetisation_T": 0.18, "site_moments_μB": {"Pu": 4.71}, "with_spin_orbit": {"sizes_of_spin_moments_μB": {"Pu": 4.55}, "net_spin_moment_μB_per_formula_unit": 4.85}, "without_it_on_the_same_k_points": {"sizes_of_spin_moments_μB": {"Pu": 4.71}, "net_spin_moment_μB_per_formula_unit": 5.0}}, "structure": {"cell": {"a": 7.518, "b": 8.045, "c": 13.033, "beta": 123.79}, "sites": [["Rb", "4e", 0.2212, 0.0749, 0.7484], ["Ga", "2a", 0, 0, 0], ["Pu", "2d", 0.5, 0, 0.5], ["Cl", "4e", 0.1572, 0.1841, 0.4523], ["Cl", "4e", 0.2654, 0.7123, 0.4462], ["Cl", "4e", 0.3634, 0.0325, 0.2593]], "relaxed_in": "r²SCAN+U (U = 1 eV on Pu)", "starting_structure": "a calculated one from the Alexandria database"}, "ground_state": {"method": "r²SCAN+U", "program": "dft", "energy_above_hull_meV_per_atom": 77}, "notes_on_the_results": {"notes": ["The magnetic order is undecided, since the lowest states are too close to rank with confidence. One of them has opposed spins and no net moment, and the values are for another. The spins lie 7.5 Å or more apart and hardly couple, so they would be paramagnetic at all but the lowest temperatures.", "The electrons with a U may settle in several states, and this is the lowest that a search found in this cell."]}}